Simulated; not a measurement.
{"formula": "Sr2VS4", "space_group": "P2_1/m", "property": "infrared spectrum", "method": {"name": "r²SCAN+rVV10, from the harmonic vibrations at Γ and the Born charges, with those charges from Berry phases, and with the electronic permittivity in HSE06", "program": "dft", "known_error": "In our tests of r²SCAN on 200 measured infrared and Raman lines of 41 crystals, half of the frequencies were within 1.6% and nine in ten within 7%, soft ones worst, but no intensity was compared with a measurement; none of those tests was on a magnet."}, "notes": ["In our tests HSE06's electronic permittivity was 5% below the measured one in MnO, and 7 to 25% below PBEsol+U's in four oxides.", "By symmetry, the optical modes are 13Ag + 8Bg, seen in Raman spectra alone; and 7Au + 11Bu, seen in infrared spectra alone.", "Only a few kinds of bond are examined in naming a mode's motion, so it may also stretch others.", "The magnetic order has less symmetry than the atoms, and the modes are averaged over its domains, so any splitting that it causes is left out.", "The lines are at their harmonic, transverse frequencies. Stability away from Γ wasn't calculated. Intensities are areas, averaged over directions and for a mole of the formula as it's written. A relative one has the largest as 100, and is null where symmetry forbids the line. Brackets give the direction of the field that is absorbed. Only the main shares of the kinetic energy are given.", "The remaining notes are on the crystal's structure and ground state.", "Without a U, the gap in r²SCAN+rVV10 of a compound with moments on an open d shell can be several times too narrow.", "r²SCAN+rVV10 can choose the wrong magnetic order, or give one to a crystal that really has none."], "caution": "Some of these results are doubtful; see the notes after them.", "values": {"infrared_active_lines": 18, "strongest_line_cm-1": 444, "its_intensity_km_per_mol": 600, "total_intensity_km_per_mol": 2779, "highest_polar_longitudinal_frequency_cm-1": 501, "lines": [{"frequency_cm-1": 30, "symmetry": "Au (∥ b)", "relative_intensity": 26, "raman_active": false, "kinetic_energy": "S 68%, Sr 29%"}, {"frequency_cm-1": 47, "symmetry": "Bg", "relative_intensity": null, "raman_active": true, "kinetic_energy": "Sr 69%, S 31%"}, {"frequency_cm-1": 64, "symmetry": "Au (∥ b)", "relative_intensity": 0, "raman_active": false, "kinetic_energy": "Sr 83%, S 16%"}, {"frequency_cm-1": 74, "symmetry": "Ag", "relative_intensity": null, "raman_active": true, "kinetic_energy": "Sr 68%, V 18%"}, {"frequency_cm-1": 82, "symmetry": "Bg", "relative_intensity": null, "raman_active": true, "kinetic_energy": "Sr 79%"}, {"frequency_cm-1": 88, "symmetry": "Ag", "relative_intensity": null, "raman_active": true, "kinetic_energy": "Sr 67%, S 26%"}, {"frequency_cm-1": 99, "symmetry": "Bg", "relative_intensity": null, "raman_active": true, "kinetic_energy": "S 63%, V 21%, Sr 15%", "motion": "shifts VS₄ groups"}, {"frequency_cm-1": 100, "symmetry": "Bu (⊥ b)", "relative_intensity": 7, "raman_active": false, "kinetic_energy": "Sr 93%"}, {"frequency_cm-1": 100, "symmetry": "Ag", "relative_intensity": null, "raman_active": true, "kinetic_energy": "Sr 81%, S 15%"}, {"frequency_cm-1": 106, "symmetry": "Au (∥ b)", "relative_intensity": 0, "raman_active": false, "kinetic_energy": "S 82%, Sr 17%", "motion": "turns VS₄ groups"}, {"frequency_cm-1": 116, "symmetry": "Bg", "relative_intensity": null, "raman_active": true, "kinetic_energy": "S 70%, Sr 22%"}, {"frequency_cm-1": 116, "symmetry": "Ag", "relative_intensity": null, "raman_active": true, "kinetic_energy": "Sr 81%, S 16%"}, {"frequency_cm-1": 124, "symmetry": "Bu (⊥ b)", "relative_intensity": 16, "raman_active": false, "kinetic_energy": "Sr 73%, S 19%"}, {"frequency_cm-1": 139, "symmetry": "Bu (⊥ b)", "relative_intensity": 17, "raman_active": false, "kinetic_energy": "S 70%, Sr 21%"}, {"frequency_cm-1": 141, "symmetry": "Ag", "relative_intensity": null, "raman_active": true, "kinetic_energy": "S 48%, V 31%, Sr 21%", "motion": "shifts VS₄ groups"}, {"frequency_cm-1": 147, "symmetry": "Au (∥ b)", "relative_intensity": 1, "raman_active": false, "kinetic_energy": "S 53%, V 34%", "motion": "bends VS₄ groups"}, {"frequency_cm-1": 148, "symmetry": "Bu (⊥ b)", "relative_intensity": 34, "raman_active": false, "kinetic_energy": "Sr 50%, S 30%, V 20%"}, {"frequency_cm-1": 154, "symmetry": "Ag", "relative_intensity": null, "raman_active": true, "kinetic_energy": "Sr 40%, S 39%, V 21%"}, {"frequency_cm-1": 155, "symmetry": "Ag", "relative_intensity": null, "raman_active": true, "kinetic_energy": "S 79%, Sr 18%"}, {"frequency_cm-1": 156, "symmetry": "Bg", "relative_intensity": null, "raman_active": true, "kinetic_energy": "S 90%", "motion": "turns VS₄ groups"}, {"frequency_cm-1": 161, "symmetry": "Bu (⊥ b)", "relative_intensity": 33, "raman_active": false, "kinetic_energy": "S 48%, Sr 34%, V 17%"}, {"frequency_cm-1": 171, "symmetry": "Au (∥ b)", "relative_intensity": 11, "raman_active": false, "kinetic_energy": "S 95%", "motion": "bends VS₄ groups"}, {"frequency_cm-1": 179, "symmetry": "Bg", "relative_intensity": null, "raman_active": true, "kinetic_energy": "S 88%", "motion": "bends VS₄ groups"}, {"frequency_cm-1": 183, "symmetry": "Au (∥ b)", "relative_intensity": 13, "raman_active": false, "kinetic_energy": "S 94%"}, {"frequency_cm-1": 183, "symmetry": "Bu (⊥ b)", "relative_intensity": 12, "raman_active": false, "kinetic_energy": "S 79%", "motion": "bends VS₄ groups"}, {"frequency_cm-1": 186, "symmetry": "Ag", "relative_intensity": null, "raman_active": true, "kinetic_energy": "S 84%", "motion": "bends VS₄ groups"}, {"frequency_cm-1": 201, "symmetry": "Bg", "relative_intensity": null, "raman_active": true, "kinetic_energy": "S 95%", "motion": "bends VS₄ groups"}, {"frequency_cm-1": 212, "symmetry": "Bu (⊥ b)", "relative_intensity": 5, "raman_active": false, "kinetic_energy": "S 83%", "motion": "bends VS₄ groups"}, {"frequency_cm-1": 227, "symmetry": "Ag", "relative_intensity": null, "raman_active": true, "kinetic_energy": "S 93%", "motion": "bends VS₄ groups"}, {"frequency_cm-1": 245, "symmetry": "Ag", "relative_intensity": null, "raman_active": true, "kinetic_energy": "S 81%", "motion": "bends VS₄ groups"}, {"frequency_cm-1": 249, "symmetry": "Bu (⊥ b)", "relative_intensity": 27, "raman_active": false, "kinetic_energy": "S 86%", "motion": "bends VS₄ groups"}, {"frequency_cm-1": 389, "symmetry": "Bu (⊥ b)", "relative_intensity": 19, "raman_active": false, "kinetic_energy": "S 99%", "motion": "stretches V–S symmetrically"}, {"frequency_cm-1": 395, "symmetry": "Ag", "relative_intensity": null, "raman_active": true, "kinetic_energy": "S 98%", "motion": "stretches V–S symmetrically"}, {"frequency_cm-1": 425, "symmetry": "Au (∥ b)", "relative_intensity": 57, "raman_active": false, "kinetic_energy": "S 55%, V 45%", "motion": "stretches V–S antisymmetrically"}, {"frequency_cm-1": 431, "symmetry": "Bg", "relative_intensity": null, "raman_active": true, "kinetic_energy": "S 55%, V 45%", "motion": "stretches V–S antisymmetrically"}, {"frequency_cm-1": 443, "symmetry": "Ag", "relative_intensity": null, "raman_active": true, "kinetic_energy": "S 56%, V 43%", "motion": "stretches V–S antisymmetrically"}, {"frequency_cm-1": 444, "symmetry": "Bu (⊥ b)", "relative_intensity": 100, "raman_active": false, "kinetic_energy": "S 57%, V 42%", "motion": "stretches V–S antisymmetrically"}, {"frequency_cm-1": 462, "symmetry": "Ag", "relative_intensity": null, "raman_active": true, "kinetic_energy": "V 50%, S 50%", "motion": "stretches V–S antisymmetrically"}, {"frequency_cm-1": 468, "symmetry": "Bu (⊥ b)", "relative_intensity": 84, "raman_active": false, "kinetic_energy": "S 50%, V 49%", "motion": "stretches V–S antisymmetrically"}]}, "structure": {"cell": {"a": 6.691, "b": 6.59, "c": 8.238, "beta": 108.25}, "sites": [["Sr", "2e", 0.2157, 0.25, 0.0496], ["Sr", "2e", 0.2687, 0.25, 0.5687], ["V", "2e", 0.7677, 0.25, 0.1981], ["S", "2e", 0.5789, 0.25, 0.3739], ["S", "2e", 0.6027, 0.25, 0.923], ["S", "4f", 0.0037, 0.0013, 0.7387]], "relaxed_in": "r²SCAN+rVV10", "starting_structure": "a calculated one from the Alexandria database"}, "ground_state": {"method": "r²SCAN+rVV10", "program": "dft", "energy_above_hull_meV_per_atom": 51, "magnetic_order": "antiferromagnetic"}, "notes_on_the_results": {"notes": ["The second strongest line, at 468 cm⁻¹, is 84% as strong as the strongest, so a small error could make them change places.", "The Born charges, as means over directions and each element's atoms, are 2.53 for Sr, 3.05 for V and −2.03 for S. A line's dipole needn't follow from the mean Born charges, since their principal values run from 1.46 to 3.61 for Sr, from 2.32 to 4.29 for V and from −3.88 to −1.31 for S.", "The polar mode at 30 cm⁻¹ is so soft that it would need more k-points than we allow.", "The remaining notes are on the crystal's structure and ground state.", "In its magnetic order, a distortion strains the crystal by up to 0.5% and shifts atoms by up to 0.04 Å, which is averaged out in the structure that is given."]}, "run_times": {"this_property": ["r²SCAN+rVV10 finite-difference Γ-point phonons with their ground state (28 atoms, 72 k-points, spin-polarised): 65 min on 16 vCPUs (Intel Xeon).", "r²SCAN+rVV10 single point with Berry-phase polarisation, 43 runs (28 atoms, 96 k-points, spin-polarised): 32 s to 4.9 min each on 16 vCPUs, summing to 2.3 h.", "HSE06 single point (28 atoms, 12 k-points, spin-polarised): 85 s on 16 vCPUs (Intel Xeon).", "HSE06 DFPT permittivity and Born charges with their ground state (28 atoms, 12 k-points, further k-points of its own for the field's response, spin-polarised): 31 min on 32 vCPUs (Intel Xeon).", "Together these used 71 vCPU-hours."]}}